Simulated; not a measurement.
{"formula": "CoRh2Al4", "space_group": "P4/mmm", "property": "optical response and colour of a metal", "method": {"name": "r²SCAN", "program": "dft", "known_error": "In our tests on 21 metals, its reflectance near 633 nm missed the measured one by 4 percentage points in the median, but by 19 to 28 in copper, TiN and AuAl₂, and in an earlier test by 38 in VN."}, "notes": ["The spectrum is that of independent particles, without local fields or spin–orbit coupling. The free electrons' damping isn't calculated, but taken as 0.1 eV. The transitions between bands are smeared by 0.1 eV, and their lifetimes, which would smooth peaks and dips, are left out.", "A reflectance is a flat surface's at normal incidence, and the colour is that of its mirror reflection in daylight. They and ε are means over polarisations. The film is free-standing and has that mean ε, and the sunlight is AM1.5G. The sphere is far smaller than the wavelength, and a value for a range is a mean over photon energy.", "These are the figures of the magnetic order that is given, and can change much with that order. The plasma energy and colour can be far off if the moments are false.", "The lowest plasmon is taken as the first energy at which ε₁ rises through zero with an ε₂ under 2, or under 5 if that zero is sharp. The strongest peak of energy loss can lie far higher. Over 8 eV ε₁ often grazes zero, so the plasmon can be many eV wide, and another zero could have counted. Its energy hasn't been tested against measurement.", "The remaining notes are on the crystal's structure and ground state.", "r²SCAN puts the magnetic metals Cr, Fe and Co too low in energy beside many of their compounds, so one that has been made can seem unstable, most of all where that element is among its competing phases.", "r²SCAN can give a metal moments that are too large, or that the real one lacks, and can choose the wrong order."], "structure": {"cell": {"a": 4.152, "c": 5.759}, "sites": [["Co", "1a", 0, 0, 0], ["Rh", "1b", 0, 0, 0.5], ["Rh", "1c", 0.5, 0.5, 0], ["Al", "4i", 0, 0.5, 0.2517]], "relaxed_in": "r²SCAN", "starting_structure": "a calculated one from the Alexandria database"}, "values": {"unscreened_plasma_energy_of_free_electrons_eV": 4.75, "least_unscreened_plasma_energy_over_polarisations_eV": 3.77, "polarisation_of_plasmon_and_onset": "across c", "lowest_plasmon_eV": 18.64, "interband_onset_eV": null, "reflectance_percent": {"450 nm": 49, "550 nm": 50, "633 nm": 55, "650 nm": 55}, "permittivity_at_633_nm": {"ε1": -3.5, "ε2": 14}, "interband_ε2": {"0.5 eV": 66, "0.75 eV": 31, "1 eV": 21, "1.25 eV": 19, "1.5 eV": 18, "2 eV": 14, "3 eV": 9.5, "5 eV": 7.0}, "plasmonic_quality_−ε1/ε2_at_633_nm": 0.25, "colour_CIELAB": {"L*": 77, "a*": 2, "b*": 2, "C*": 3}, "sunlight_absorbed_by_an_opaque_piece_percent": 39, "daylight_through_a_10_nm_film_percent": 32, "width_of_hyperbolic_range_eV": 0.0, "absorption_of_a_small_sphere_in_water_um2_per_um3": {"400 to 700 nm": 22, "700 to 1350 nm": 6.2}, "mean_interband_ε2_from_800_to_2500_nm": 27}, "ground_state": {"method": "r²SCAN", "program": "dft", "energy_above_hull_meV_per_atom": 60, "magnetic_order": "antiferromagnetic"}, "notes_on_the_results": {"notes": ["The free electrons' plasma energy is 4.75 eV (5.2 across c and 3.8 along c). The plasmon is given for light polarised across c, where the crystal conducts best. That polarisation's ε₁ first rises through zero at 3.57 eV, but with an ε₂ of 6.3 that is too damped to count as a plasmon. The lowest zero that is sharp, or has little loss, is the plasmon at 18.64 eV.", "For light polarised across c, the ε₂ of the transitions between bands is already over 1 at 0.3 eV, the lowest energy that is looked at, so no onset is given. A clear window, in which it stays under 1 just above the plasmon, is looked for only where the plasmon lies under 5 eV.", "The absorption of a small sphere of it in water has no strong, clear peak between 0.5 and 5 eV, but rises to 49 μm² per μm³ by 5 eV. The sphere's plasmon needs ε₁ near −3.5 and a small ε₂.", "From 1.17 eV to 1.48 eV, ε₁ is negative for one polarisation and positive for another, and that is the widest of several such stretches. But to count as hyperbolic it has to be larger in size than ε₂ in both, and no such range is 0.05 eV wide. Within that stretch it comes nearest at 1.40 eV, where ε is −14 + 15i across c and 1.9 + 26i along c."]}, "run_times": {"this_property": ["r²SCAN single point with independent-particle optics (14 atoms, 432 k-points, 157 bands, k·p interpolation between the k-points, spin-polarised): 88 s on 16 vCPUs (AMD EPYC)."]}}